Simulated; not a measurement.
{"series": "CH2C(C)O* → CHC(C)O* + H*, on the clean faces of conductors", "what_changes": "the face", "about": "These values are gathered from the members' own records, and the series may have further members that aren't given here. A pair of members is compared in the methods that have both. The methods disagree on it if two put it in opposite orders, each by more than any stated margin, and it's otherwise too close to tell if one is within that margin. Signs are counted likewise. A percentage is null where the mean size is within the margin. Agreement between methods doesn't show that they're right.", "quantities": [{"quantity": "the reaction's energy, in eV", "methods_and_checks": ["Plane-wave PAW DFT. rev-vdW-DF2 made the structures and vibrations, from starts that learned potentials proposed, and r²SCAN+rVV10, optB88-vdW and RPBE are single points on those structures. optB88-vdW is close kin to rev-vdW-DF2, so their agreement shows little, and RPBE has no dispersion, so it binds large fragments too weakly. A star marks what is adsorbed. Each fragment is alone in its cell on a clean face, where a film that grows is crowded and rough. Energies are electronic, with no zero-point energy unless they say so. Against 9 binding energies of H, O and small molecules on Ru, Rh and Ir, derived from measurements, the mean absolute error was 0.33 eV (29% of the mean size) in rev-vdW-DF2, 0.49 (43%) in r²SCAN+rVV10, 0.33 (29%) in optB88-vdW and 0.29 (25%) in RPBE. In rev-vdW-DF2, all of them were too strong. RPBE's error is mostly that of NH₃ and two alkanes, which it binds too weakly or not at all. In rev-vdW-DF2, 7 differences between them of over 0.2 eV (0.61 on average) were 25% off, and 100% had the right sign. So rev-vdW-DF2 missed our pass mark (0.2 eV and 25%, with differences under 50% off and 85% right in sign). Trends between faces are barely tested. No measured case had a halogen, a precursor or a large ligand, or was on Mo or a compound."], "members": [{"member": "Mo(110)", "rev-vdW-DF2": 0.09, "r²SCAN+rVV10": 0.02, "optB88-vdW": 0.2, "RPBE": 0.22}, {"member": "Mo(111)", "rev-vdW-DF2": -0.11, "r²SCAN+rVV10": -0.2, "optB88-vdW": 0.0, "RPBE": 0.03}, {"member": "Mo(321)", "rev-vdW-DF2": -0.47, "r²SCAN+rVV10": -0.56, "optB88-vdW": -0.39, "RPBE": -0.33}, {"member": "Rh(211)", "rev-vdW-DF2": 0.1, "r²SCAN+rVV10": 0.09, "optB88-vdW": 0.13, "RPBE": -0.02}, {"member": "RuAl(110)", "rev-vdW-DF2": 0.42, "r²SCAN+rVV10": 0.27, "optB88-vdW": 0.51, "RPBE": 0.29}], "agreement": {"margin": 0.05, "all methods but RPBE": {"on_each_member's_sign": {"agree": 3, "disagree": 0, "too_close_to_tell": 2}, "on_each_pair's_order": {"agree": 9, "disagree": 1}}, "all methods": {"on_each_member's_sign": {"agree": 2, "disagree": 0, "too_close_to_tell": 3}, "on_each_pair's_order": {"agree": 8, "disagree": 1, "too_close_to_tell": 1}}, "r²SCAN+rVV10 against rev-vdW-DF2": {"on_each_member's_sign": {"agree": 4, "disagree": 0, "too_close_to_tell": 1}, "on_each_pair's_order": {"agree": 9, "disagree": 0, "too_close_to_tell": 1}, "mean_difference": -0.082, "mean_absolute_difference_as_percent_of_the_mean_size": 34.5, "mean_absolute_difference_in_changes_between_members_as_percent_of_their_mean_size": 15.1}, "optB88-vdW against rev-vdW-DF2": {"on_each_member's_sign": {"agree": 4, "disagree": 0, "too_close_to_tell": 1}, "on_each_pair's_order": {"agree": 9, "disagree": 0, "too_close_to_tell": 1}, "mean_difference": 0.084, "mean_absolute_difference_as_percent_of_the_mean_size": 35.3, "mean_absolute_difference_in_changes_between_members_as_percent_of_their_mean_size": 9.5}, "RPBE against rev-vdW-DF2": {"on_each_member's_sign": {"agree": 3, "disagree": 0, "too_close_to_tell": 2}, "on_each_pair's_order": {"agree": 8, "disagree": 0, "too_close_to_tell": 2}, "mean_difference": 0.032, "mean_absolute_difference_as_percent_of_the_mean_size": 55.5, "mean_absolute_difference_in_changes_between_members_as_percent_of_their_mean_size": 40.2}}}, {"quantity": "the barrier, as the rise from the reactants to the highest of them, the top and the products, in eV", "methods_and_checks": ["Plane-wave PAW DFT. rev-vdW-DF2 made the structures and vibrations, from starts that learned potentials proposed, and r²SCAN+rVV10, optB88-vdW and RPBE are single points on those structures. optB88-vdW is close kin to rev-vdW-DF2, so their agreement shows little, and RPBE has no dispersion, so it binds large fragments too weakly. A star marks what is adsorbed. Each fragment is alone in its cell on a clean face, where a film that grows is crowded and rough. Energies are electronic, with no zero-point energy unless they say so. Against 15 barriers of small molecules on Ru, Rh, Ir and NiAl, derived from measurements (three are those of functionals that match molecular beams, one of them RPBE), the mean absolute error was 0.41 eV (46% of the mean size) in rev-vdW-DF2, 0.50 (55%) in r²SCAN+rVV10, 0.35 (39%) in optB88-vdW and 0.16 (18%) in RPBE. On average rev-vdW-DF2 put the 7 from the gas 0.56 eV (77%) too low, the 5 splittings on the surface 0.29 eV (31%) too low and the 3 recombinations 0.28 eV (22%) too high. In rev-vdW-DF2, 29 differences between them of over 0.2 eV (0.87 on average) were 58% off, and 86% had the right sign. So rev-vdW-DF2 missed our pass mark (0.2 eV and 25%, with differences under 50% off and 85% right in sign). RPBE met it. Trends between faces are barely tested. No measured case had a halogen, a precursor or a large ligand, or was on Mo or a silicide."], "members": [{"member": "Mo(110)", "rev-vdW-DF2": 1.0, "r²SCAN+rVV10": 1.05, "optB88-vdW": 1.1, "RPBE": 1.14}, {"member": "Mo(111)", "rev-vdW-DF2": 0.91, "r²SCAN+rVV10": 0.91, "optB88-vdW": 1.07, "RPBE": 1.1}, {"member": "Mo(321)", "rev-vdW-DF2": 0.5, "r²SCAN+rVV10": 0.5, "optB88-vdW": 0.65, "RPBE": 0.69}, {"member": "Rh(211)", "rev-vdW-DF2": 0.78, "r²SCAN+rVV10": 0.82, "optB88-vdW": 0.81, "RPBE": 0.66}, {"member": "RuAl(110)", "rev-vdW-DF2": 1.18, "r²SCAN+rVV10": 1.14, "optB88-vdW": 1.29, "RPBE": 1.43}], "agreement": {"margin": 0.05, "all methods but RPBE": {"on_each_member's_sign": {"agree": 5, "disagree": 0}, "on_each_pair's_order": {"agree": 9, "disagree": 0, "too_close_to_tell": 1}}, "all methods": {"on_each_member's_sign": {"agree": 5, "disagree": 0}, "on_each_pair's_order": {"agree": 8, "disagree": 0, "too_close_to_tell": 2}}, "r²SCAN+rVV10 against rev-vdW-DF2": {"on_each_member's_sign": {"agree": 5, "disagree": 0}, "on_each_pair's_order": {"agree": 10, "disagree": 0}, "mean_difference": 0.01, "mean_absolute_difference_as_percent_of_the_mean_size": 3.0, "mean_absolute_difference_in_changes_between_members_as_percent_of_their_mean_size": 13.9}, "optB88-vdW against rev-vdW-DF2": {"on_each_member's_sign": {"agree": 5, "disagree": 0}, "on_each_pair's_order": {"agree": 9, "disagree": 0, "too_close_to_tell": 1}, "mean_difference": 0.11, "mean_absolute_difference_as_percent_of_the_mean_size": 12.6, "mean_absolute_difference_in_changes_between_members_as_percent_of_their_mean_size": 19.6}, "RPBE against rev-vdW-DF2": {"on_each_member's_sign": {"agree": 5, "disagree": 0}, "on_each_pair's_order": {"agree": 8, "disagree": 0, "too_close_to_tell": 2}, "mean_difference": 0.13, "mean_absolute_difference_as_percent_of_the_mean_size": 20.4, "mean_absolute_difference_in_changes_between_members_as_percent_of_their_mean_size": 50.0}}}]}